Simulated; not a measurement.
{"formula": "Cu3Zn(P2O7)2", "space_group": "P2_1/c", "property": "relaxed structure and formation energy", "method": {"name": "r²SCAN+U (U = 3 eV on Cu)", "program": "dft", "known_error": "On oxides, oxysalts and halides of mono- and divalent Cu in our tests, each left out of the fit of its elements' energies, it missed measured formation enthalpies by 0.02 eV per atom on average. Its competing phases and elements may have used any of our builds. Put on one zero, their energies agreed within 0.13 meV per atom in nine of ten, but about one magnetic run in fifty ended in another state."}, "notes": ["A learned potential took the relaxation's first steps, and DFT finished it. No distortion of lower symmetry was looked for, except any that an order of spins or orbitals brings, so the crystal may be unstable against one.", "The hull is built from a list of measured and predicted phases of these elements, in the same method. Most of those were relaxed by a learned potential and then loosely by DFT, which in a few left the potential's cell as it was.", "The energies of the metals with a U, and of O₂, F₂ and Cl₂, each have a shift that is fitted to measured formation enthalpies.", "A label such as Cu1 counts that element's sites, in the structure's order.", "The formation energy is relative to Cu's fitted energy, hcp Zn, black P (measured enthalpies usually start from red P or else from white P, which lies higher) and O₂'s fitted energy.", "Our list of phases has no other structure of this formula, so none was compared.", "The relaxed crystal is itself among the listed phases, one from the Materials Project.", "Its gap is called direct or indirect in the zone of the magnetic cell, which is twice as large as the crystal's primitive cell and folds its bands.", "In our tests on ten oxides and oxychlorides of divalent Cu, the gap in r²SCAN with a U missed measured ones by 0.4 eV on average, and was from 1.0 too narrow to 0.4 too wide.", "r²SCAN+U can choose the wrong magnetic order, or give one to a crystal that really has none."], "caution": "Some of these results are doubtful; see the notes after them.", "values": {"formation_energy_eV_per_atom": -1.957, "energy_above_hull_meV_per_atom": 52, "band_gap_eV": 2.23, "gap_is_direct": false, "least_direct_gap_eV": 2.25, "density_g_per_cm3": 4.1, "volume_Å3_per_atom": 11.12, "magnetic_order": "antiferromagnetic", "kind_of_order_is_decided_in_this_method": true, "net_moment_μB_per_formula_unit": 0.0, "dimensions_of_bonding": 3, "is_polar": false, "nearest_neighbours_Å": {"P–O": 1.49, "Zn–O": 1.86, "Cu–O": 1.93}, "neighbours": {"Cu1": "6 O (2 at 1.99, 2 at 2.00 and 2 at 2.50 Å) [CuO₆ octahedron, uneven bonds, angles 75 to 105°]", "Cu2": "6 O (4 at 1.93 to 1.98, 1 at 2.24 and 1 at 2.73 Å) [CuO₆ octahedron, uneven bonds, angles 78 to 102°; 1 more O at 3.11 Å]", "Zn": "4 O (2 at 1.86 and 2 at 2.56 Å, the nearest two 180° apart) [ZnO₄, flat, with angles of 75, 105 and 180°; 2 more O at 2.83 Å]", "P1 and P2": "4 O at 1.49 to 1.61 Å", "O1": "1 P at 1.51 Å and 2 Cu at 1.94 and 2.24 Å", "O2": "1 P at 1.55 Å and 2 Cu at 1.98 and 2.00 Å", "O3": "1 P at 1.52 Å, 1 Cu at 1.99 Å (P–O–Cu 128°) and 1 Zn at 2.56 Å", "O4": "2 P at 1.60 and 1.61 Å (136° apart)", "O5 and O6": "1 P at 1.49 to 1.52 Å and 1 Cu at 1.93 to 1.95 Å (P–O–Cu 123 to 137°)", "O7": "1 P at 1.55 Å, 1 Zn at 1.86 Å (P–O–Zn 122°) and 2 Cu at 2.50 and 2.73 Å"}, "shortest_distances_of_other_pairs_Å": {"Cu–Cu": 3.12, "Cu–Zn": 3.54}, "lowest_mixture_of_other_formulas": [{"formula": "Cu2P2O7", "space_group": "C2/c", "share_of_atoms": 0.5, "formation_energy_eV_per_atom": -1.918, "structure_is_from": "the Materials Project"}, {"formula": "CuZnP2O7", "space_group": "P-1", "share_of_atoms": 0.5, "formation_energy_eV_per_atom": -2.101, "structure_is_from": "the Materials Project"}], "energy_above_that_mixture_meV_per_atom": 52}, "structure": {"cell": {"a": 7.083, "b": 7.815, "c": 9.255, "beta": 107.2}, "sites": [["Cu", "2a", 0, 0, 0], ["Cu", "4e", 0.1721, 0.1326, 0.5036], ["Zn", "2b", 0.5, 0, 0], ["P", "4e", 0.1165, 0.7142, 0.8015], ["P", "4e", 0.4273, 0.0402, 0.2999], ["O", "4e", 0.0104, 0.5946, 0.8787], ["O", "4e", 0.0257, 0.7104, 0.6277], ["O", "4e", 0.1499, 0.6098, 0.3742], ["O", "4e", 0.3343, 0.6404, 0.8267], ["O", "4e", 0.3457, 0.1794, 0.3788], ["O", "4e", 0.3544, 0.5134, 0.147], ["O", "4e", 0.3551, 0.0719, 0.1265]], "relaxed_in": "r²SCAN+U (U = 3 eV on Cu)", "before_relaxation": {"source": "a calculated one from the Materials Project", "space_group": "P2_1/c", "cell": {"a": 7.155, "b": 7.936, "c": 9.351, "beta": 106.98}, "sites": [["Cu", "2a", 0, 0, 0], ["Cu", "4e", 0.173, 0.1349, 0.502], ["Zn", "2b", 0.5, 0, 0], ["P", "4e", 0.115, 0.712, 0.8019], ["P", "4e", 0.4275, 0.0422, 0.3016], ["O", "4e", 0.0063, 0.5944, 0.8778], ["O", "4e", 0.0255, 0.7105, 0.628], ["O", "4e", 0.1531, 0.6134, 0.3746], ["O", "4e", 0.3299, 0.6353, 0.8261], ["O", "4e", 0.3462, 0.183, 0.3782], ["O", "4e", 0.3555, 0.5127, 0.1429], ["O", "4e", 0.361, 0.0738, 0.1293]]}}, "notes_on_the_results": {"notes": ["Through its 6 O, Cu1 shares edges with 2 Cu and 2 Zn, and corners with 6 P. Through its 6 O, Cu2 shares edges with 2 Cu, and corners with 1 Zn and 6 P. Through its 4 O, Zn shares edges with 2 Cu, and corners with 2 Cu and 4 P. Through its 4 O, P1 shares corners with 5 Cu, 1 Zn and 1 P (P–O–P 136°). Through its 4 O, P2 shares corners with 4 Cu, 1 Zn and 1 P (P–O–P 136°).", "In rougher runs, whose k-points may differ, another magnetic order lies only 2.7 meV per Cu above the one that is given, and has a gap in r²SCAN+U that is about 0.4 eV narrower.", "Occupations of the d shells' natural orbitals, out of 1 for each spin, with U = 3 eV on Cu: Cu1, majority 1.00 × 3, 0.99 × 2 and minority 1.00 × 3, 0.99, 0.28; Cu2, majority 1.00 × 3, 0.99 × 2 and minority 1.00 × 3, 0.99, 0.26.", "The electrons with a U may settle in several states, and this is the lowest that a search found in this cell."]}, "run_times": {"relaxation_and_ground_state": ["The learned potential PET-MAD, first guess at the structure, which DFT may not use (44 atoms): 16 s on 4 vCPUs (AMD EPYC).", "r²SCAN+U single point, 29 runs: from 8 s (44 atoms, 24 k-points, light settings) to 1.8 min (44 atoms, 96 k-points, spin-polarised) on 16 vCPUs (AMD EPYC), summing to 15 min.", "r²SCAN+U search for the lowest filling of the orbitals (44 atoms, 6 k-points, spin-polarised, light settings): 3.5 min on 4 vCPUs (AMD EPYC).", "r²SCAN+U search for the lowest filling of the orbitals (88 atoms, 4 k-points, spin-polarised, light settings): 36 s on 16 vCPUs (AMD EPYC).", "r²SCAN+U relaxation (44 atoms, 24 k-points, spin-polarised, 7 steps): 45 s on 16 vCPUs (AMD EPYC).", "r²SCAN+U single point with band energies, 2 runs (88 atoms, 48 k-points, spin-polarised): 2.0 min (bands at 21 k-points) and 2.8 min (bands at 44 k-points) on 16 vCPUs (AMD EPYC).", "Together these used 5.9 vCPU-hours."]}}